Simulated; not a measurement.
{"formula": "CsAlBr4", "space_group": "Pnma", "property": "band gap under pressure", "method": {"name": "r²SCAN+rVV10, from cells of slightly less and more volume with the shape and atoms relaxed, at 0 K", "program": "dft", "known_error": "In our tests of r²SCAN on nine mostly stiff crystals without moments, the gap's dE/d ln V was on average 1.0 eV from the measured one and its dE/dP 7 meV per GPa, though a soft crystal's error per GPa can be many times that."}, "notes": ["The remaining notes are on the crystal's structure and ground state.", "The gap of a halide in r²SCAN+rVV10 is typically 25 to 35% too narrow, by our tests."], "caution": "Some of these results are doubtful; see the notes after them.", "structure": {"cell": {"a": 12.082, "b": 7.404, "c": 9.791}, "sites": [["Cs", "4c", 0.1811, 0.25, 0.1731], ["Al", "4c", 0.0727, 0.25, 0.6926], ["Br", "4c", 0.2277, 0.25, 0.5555], ["Br", "4c", 0.4101, 0.25, 0.9291], ["Br", "8d", 0.0818, 0.0002, 0.8335]], "relaxed_in": "r²SCAN+rVV10", "starting_structure": "a measured one from the Crystallography Open Database"}, "values": {"gap_slope_with_pressure_meV_per_GPa": 94.9, "gap_slope_with_log_volume_eV": -1.17, "least_direct_gap_slope_with_log_volume_eV": -1.17, "hydrostatic_bulk_modulus_GPa": 12.3}, "ground_state": {"method": "r²SCAN+rVV10", "program": "dft", "energy_above_hull_meV_per_atom": 5, "band_gap_eV": 5.04, "magnetic_order": "none"}, "notes_on_the_results": {"notes": ["With 2% less and more volume (steps of 0.02 in ln V), and the shape and atoms relaxed, the pressure changes by +0.26 and −0.23 GPa, which is a bulk modulus of 12.3 GPa. Each 1% of volume changes a by 0.34%, b by 0.27% and c by 0.39%.", "The r²SCAN+rVV10 gap changes by +23 meV when squeezed and by −23 meV when stretched, so dE/d ln V is −1.17 eV and dE/dP is 94.9 meV per GPa.", "The gap stays direct, so the least direct gap has nearly the same slope.", "In this method a strain lowers the structure's energy, so it is mechanically unstable, and these results are for it with its symmetry kept.", "The remaining notes are on the crystal's structure and ground state.", "The crystal lies 5 meV per atom above another structure of this formula, one built by analogy with a form of CsTlBr₄, in space group P2_12_12_1."]}, "run_times": {"this_property": ["r²SCAN+rVV10 relaxation in a fixed cell, 8 runs (24 atoms, 54 k-points): from 15 s (1 step) to 41 s (5 steps) on 16 vCPUs (AMD EPYC), summing to 3.6 min.", "r²SCAN+rVV10 single point with band energies, 3 runs (24 atoms, 12 k-points, bands at 20 k-points): 12 to 15 s each on 16 vCPUs (AMD EPYC), summing to 39 s.", "Together these used 67 vCPU-minutes."]}}